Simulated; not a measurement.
{"material": "amorphous Ge₃₅Sb₁₄Se₂₉Te₂₂", "nominal_atomic_percent": {"Ge": 35.0, "Sb": 14.0, "Se": 29.0, "Te": 22.0}, "how_its_cells_were_made": "A learned potential (a NEP) cooled 6 melts of about 100 atoms (starting temperature 1200 K) at 0.7 K/ps, under 0.3 GPa, and another, PET-MAD, annealed them. VASP, in r²SCAN+rVV10 without spin, then relaxed each glass's atoms and volume at 0 K. The melts were cooled under a load, which was chosen to bring six trial glasses near their measured densities. So fast a quench leaves more disorder than a real glass has, and the composition may really crystallise or unmix.", "cell": "Number 2 of 6. One cell's values scatter about the glass's.", "atoms_in_the_cell": {"Ge": 35, "Sb": 14, "Se": 29, "Te": 22}, "structure": {"method": "A learned potential's quench, last relaxed in r²SCAN+rVV10 by our DFT code.", "cubic_cell_side_angstrom": 14.351, "positions_angstrom": {"Ge": [[1.52, 2.72, 4.57], [3.99, 1.67, 11.57], [2.29, 6.25, 6.58], [1.87, 7.19, 4.33], [5.73, 9.01, 0.96], [10.02, 8.18, 9.84], [4.8, 3.57, 3.7], [10.55, 8.31, 2.65], [11.62, 6.71, 13.49], [7.88, 0.84, 7.62], [11.95, 6.86, 8.8], [8.12, 8.93, 8.46], [8.95, 11.62, 1.83], [7.41, 9.58, 4.36], [9.31, 5.95, 6.34], [3.18, 8.29, 12.49], [7.17, 0.46, 5.09], [0.24, 3.96, 0.37], [10.7, 2.94, 13.82], [12.13, 10.89, 9.24], [11.06, 2.56, 10.12], [6.24, 4.42, 1.36], [7.94, 6.14, 0.65], [7.51, 7.48, 12.92], [5.54, 3.6, 11.94], [9.7, 4.21, 4.45], [13.7, 7.87, 11.59], [1.11, 13.16, 4.19], [13.14, 0.47, 2.21], [1.54, 11.44, 12.08], [5.23, 6.83, 12.12], [13.01, 4.64, 7.18], [2.7, 6.24, 2.11], [9.45, 2.76, 8.12], [8.91, 11.16, 7.68]], "Sb": [[8.37, 13.44, 13.72], [1.0, 13.35, 10.28], [0.32, 3.3, 10.99], [5.54, 12.91, 14.09], [3.54, 12.05, 4.74], [4.85, 9.38, 7.16], [4.05, 0.26, 8.18], [12.23, 14.1, 4.74], [7.98, 0.88, 11.5], [2.95, 9.18, 0.68], [13.62, 10.67, 0.88], [8.1, 1.37, 1.13], [12.41, 6.49, 3.64], [0.26, 0.81, 12.45]], "Se": [[10.79, 2.68, 6.14], [2.54, 1.52, 13.46], [13.81, 10.23, 12.53], [5.98, 1.97, 8.62], [11.25, 11.19, 7.04], [10.43, 10.35, 10.83], [12.59, 2.76, 1.47], [12.78, 12.98, 10.18], [11.85, 4.15, 11.82], [2.07, 3.82, 2.15], [5.11, 5.94, 3.05], [5.33, 5.3, 10.27], [1.18, 0.34, 2.31], [7.5, 7.67, 6.43], [9.32, 6.7, 11.59], [3.55, 7.44, 8.22], [10.63, 0.81, 11.67], [8.73, 5.0, 8.47], [9.85, 10.3, 3.92], [13.42, 11.87, 3.96], [10.21, 5.23, 0.69], [11.19, 7.44, 6.5], [3.06, 10.07, 10.9], [8.35, 7.31, 2.71], [6.13, 9.55, 9.55], [7.78, 3.29, 12.73], [13.9, 4.15, 4.9], [0.71, 5.65, 8.23], [1.44, 6.71, 12.0]], "Te": [[12.24, 13.12, 0.36], [13.78, 6.49, 1.08], [7.1, 9.99, 13.13], [4.72, 13.58, 11.17], [5.26, 0.96, 1.18], [13.31, 2.22, 8.77], [7.21, 3.27, 4.99], [0.3, 0.24, 6.22], [3.52, 3.99, 6.15], [10.92, 9.24, 0.2], [7.19, 11.86, 5.88], [3.68, 9.06, 4.12], [14.06, 8.61, 4.45], [6.16, 11.33, 2.29], [4.19, 0.53, 5.36], [2.74, 2.74, 9.5], [9.24, 14.03, 3.15], [8.78, 13.25, 9.23], [4.32, 4.95, 13.84], [2.81, 11.43, 7.37], [2.19, 11.99, 0.22], [13.85, 8.9, 8.95]]}}, "density": {"method": "The volume that VASP's r²SCAN+rVV10 gave after the learned potential's quench.", "known_error": "It was about 4% under the measured density in 32 chalcogenide glasses and films.", "g_per_cm3": 5.25}, "thermal_conductivity": {"method": "Calculated by the harmonic theory of Allen and Feldman, in r²SCAN+rVV10 without spin, by our plane-wave PAW DFT code. That relaxed the cell's atoms again at its volume, to 0.003 eV/Å, and found its force constants by perturbation theory, at 300 eV and Γ. They were interpolated to 4×4×4 wavevectors, with the long-ranged forces of the Born charges. A mode's diffusivity sums its couplings to the others by the heat flux, and we gave that sum's delta function a Gaussian's standard deviation of 0.35 meV, which is four spacings of the lower half of the modes. The modes have Bose–Einstein statistics, and the structure is frozen at every temperature. Anharmonicity, the long free paths of sound waves, any electrons' heat and a film's interfaces are left out.", "known_error": "It usually reads low, and it failed its check on changes. For about 35 chalcogenide glasses and films at room temperature, it gave a median of about 0.75 of the measured value, and 0.6 to 1.15 for eight in ten. Most bulk selenides read about 0.7, as did Ge₂Sb₂Te₅, the best-measured film, while one laboratory's films and two Te-rich glasses mostly read high. It followed the changes among bulk Ge–Ga–Se glasses, but among like tellurides it did worse than assuming none. Other temperatures are unchecked, and many such glasses soften or crystallise below 600 K.", "at_300_k_w_per_m_k": 0.179, "along_x_y_and_z_at_300_k_w_per_m_k": [0.193, 0.178, 0.166], "by_temperature_w_per_m_k": {"100 K": 0.164, "150 K": 0.173, "200 K": 0.176, "250 K": 0.178, "300 K": 0.179, "400 K": 0.18, "500 K": 0.18, "600 K": 0.181}}, "dielectric_response": {"method": "Perturbation theory in r²SCAN+rVV10 by our DFT code, on one shifted k-point, with the ions' part from the harmonic modes at Γ. One soft mode can dominate that part in a cell.", "known_error": "These weren't checked against measurements, and defect levels in a quenched cell's gap can inflate them. In 99 chalcogenide cells the electronic constant was a median 6% above that of a method in VASP, and the static one 9%. In this cell, the program warned that the k-points may be too few for this response.", "electronic_dielectric_constant": 15.4, "static_dielectric_constant": 34.3, "mean_born_charges_e": {"Ge": 2.13, "Sb": 2.63, "Se": -2.33, "Te": -2.0}}, "run_times": ["r²SCAN+rVV10 relaxation, perturbation theory with a field and Allen–Feldman sums in our DFT code (100 atoms): 1,065 s on 16 vCPUs (AMD EPYC)."]}